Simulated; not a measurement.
{"formula": "Pt3Pb", "space_group": "Pm-3m", "property": "relaxed structure and formation energy", "method": {"name": "r²SCAN", "program": "dft", "known_error": "On alloys and other crystals with few anions or none in our tests, it missed measured formation enthalpies by 0.05 eV per atom and volumes by 1.5% on average."}, "notes": ["A learned potential took the relaxation's first steps, and DFT finished it. No distortion of lower symmetry was looked for, except any that an order of spins or orbitals brings, so the crystal may be unstable against one.", "The hull is built from a list of measured and predicted phases of these elements, in the same method. Most of those were relaxed by a learned potential and then loosely by DFT, which in a few left the potential's cell as it was.", "In our tests the cohesive energies of 22 transition metals missed by 0.4 eV per atom on average, and a compound carries its elements' errors in proportion.", "Without spin–orbit coupling, which lowers free atoms of Tl, Pb, Bi and Po, the cohesive energy is too high.", "The states at the Fermi level are averaged over about 0.1 eV.", "The formation energy is relative to fcc Pt and fcc Pb.", "Our list of phases has no other structure of this formula, so none was compared."], "values": {"formation_energy_eV_per_atom": -0.118, "energy_above_hull_meV_per_atom": 36, "cohesive_energy_eV_per_atom": 5.08, "band_gap_eV": 0.0, "states_at_fermi_level_per_eV_per_atom": 0.29, "unenhanced_sommerfeld_coefficient_mJ_per_K2_per_mol_of_atoms": 0.69, "density_g_per_cm3": 19.19, "volume_Å3_per_atom": 17.15, "magnetic_order": "none", "formation_energy_with_spin_orbit_eV_per_atom": -0.045, "band_gap_with_spin_orbit_eV": 0.0, "states_at_fermi_level_with_spin_orbit_per_eV_per_atom": null, "dimensions_of_bonding": 3, "is_polar": false, "nearest_neighbours_Å": {"Pt–Pb": 2.89, "Pt–Pt": 2.89}, "neighbours": {"Pt": "8 Pt at 2.89 Å and 4 Pb at 2.89 Å [cuboctahedron]", "Pb": "12 Pt at 2.89 Å [cuboctahedron]"}, "lowest_mixture_of_other_formulas": [{"formula": "Pt16Pb7", "space_group": "I-42m", "share_of_atoms": 0.821, "formation_energy_eV_per_atom": -0.188, "structure_is_by_analogy": true}, {"formula": "Pt", "share_of_atoms": 0.179}], "energy_above_that_mixture_meV_per_atom": 36}, "measured": ["Measured at an unlisted temperature: a = 4.058 Å (Ellner, Journal of the Less-Common Metals 78, 21, 1981; COD 1523554). The relaxed volume is 2.6% larger.", "Measured: volume 16.71 Å³/atom (diffraction)."], "structure": {"cell": {"a": 4.093}, "sites": [["Pt", "3c", 0, 0.5, 0.5], ["Pb", "1a", 0, 0, 0]], "relaxed_in": "r²SCAN", "before_relaxation": {"source": "a measured one from the Crystallography Open Database", "space_group": "Pm-3m", "cell": {"a": 4.058}, "sites": [["Pt", "3c", 0, 0.5, 0.5], ["Pb", "1a", 0, 0, 0]]}}, "notes_on_the_results": {"notes": ["The values with spin–orbit coupling rest on a further run, with no atom moved. All the others leave it out. In our tests on four compounds of Pb, formation energies lay 0.12 eV per atom below measured enthalpies on average without the coupling, and 0.03 below with it. The states vary steeply with energy near the Fermi level, so their average can be far from the density at that level itself.", "The relaxed crystal is itself among the listed phases, one from the Materials Project, and the Materials Project or the COD lists a sample in its space group.", "No lower state came from starting with parallel spins.", "It has no gap, as the valence and conduction bands overlap, by at least 0.44 eV.", "With spin–orbit coupling it has no gap, as the valence and conduction bands overlap by at least 0.20 eV. Without it there is none, as they overlap by at least 0.44 eV. The two overlaps come from different k-points, so a change in them needn't all be the coupling's.", "No value is given for the states at the Fermi level with spin–orbit coupling, since the states vary too steeply with energy there for an average to describe them."]}, "run_times": {"relaxation_and_ground_state": ["r²SCAN single point, 4 runs (4 atoms): from 2 s (500 k-points, light settings) to 10 s (500 k-points, spin-polarised, light settings) on 4 vCPUs, summing to 24 s.", "r²SCAN relaxation, 2 runs (4 atoms): 12 s (9×9×9 k-mesh, 5 steps) and 23 s (3,456 k-points, 2 steps) on 4 vCPUs.", "r²SCAN single point with band energies, 3 runs (4 atoms, 686 k-points): from 2 s (bands at 5 k-points) to 10 s (bands at 385 k-points) on 4 vCPUs, summing to 17 s.", "r²SCAN single point with density of states (4 atoms, 2,048 k-points): 6 s on 4 vCPUs (Intel Xeon 6975P-C).", "r²SCAN+SOC single point with density of states (4 atoms, 2,048 k-points): 13 s on 16 vCPUs (AMD EPYC).", "r²SCAN+SOC single point with band energies (4 atoms, 2,048 k-points, bands at 8 k-points): 27 s on 4 vCPUs (Intel Xeon 6975P-C).", "Together these used 11 vCPU-minutes."]}}